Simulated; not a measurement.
{"formula": "Ca2GeS3", "space_group": "Immm", "property": "Seebeck coefficient against doping and temperature", "of": {"carriers": "holes"}, "method": {"name": "Boltzmann equation at a constant relaxation time, on r²SCAN's bands with spin–orbit coupling", "program": "The DFT code and BoltzTraP2 26.3.1", "known_error": "In our only tests with gaps over 1 eV in r²SCAN, on three oxides and TiCoSb, whose gaps reach 2.2 eV, it fell short of all 14 measured coefficients, typically by a third."}, "notes": ["BoltzTraP2 interpolated the bands from 600 k-points that symmetry leaves distinct, and misses further points near the edges by about 1 meV.", "Each mass is that of one parabolic band with as many holes and the same conductivity or Seebeck coefficient.", "While one sign of carrier conducts, the coefficient depends on how the relaxation time changes with energy, and not on its length. The second set of values has scattering in proportion to the density of states, which in doped crystals missed measurements by more, nearly always falling short, and sometimes had the wrong sign.", "The highest power factor is sought among the dopings of 10¹⁷ to 10²¹ per cm³ that give the coefficient the carriers' own sign, and leave the Fermi level within 0.5 eV of the gap.", "Doping only moves the Fermi level in the static crystal's bands, which is crude at 10²¹ per cm³. Phonon drag and polarons are left out, and whether the crystal can be so doped or so heated isn't calculated.", "The remaining notes are on the crystal's structure and ground state.", "The gap in r²SCAN is typically 20 to 30% too narrow, by our tests."], "caution": "Some of these results are doubtful; see the notes after them.", "structure": {"cell": {"a": 3.977, "b": 5.61, "c": 11.949}, "sites": [["Ca", "4i", 0, 0, 0.3341], ["Ge", "2a", 0, 0, 0], ["S", "2d", 0.5, 0, 0.5], ["S", "4j", 0.5, 0, 0.1624]], "relaxed_in": "r²SCAN", "starting_structure": "a calculated one from the Alexandria database"}, "values": {"net_doping_per_cm3": [1e+18, 1e+19, 1e+20, 1e+21], "seebeck_coefficient_microvolt_per_K": {"300 K": [626, 428, 234, 69], "600 K": [694, 496, 298, 104], "900 K": [723, 525, 326, 124]}, "seebeck_coefficient_with_scattering_by_density_of_states_microvolt_per_K": {"300 K": [592, 395, 206, 68], "600 K": [681, 483, 288, 111], "900 K": [719, 521, 323, 127]}, "seebeck_coefficient_by_axis_microvolt_per_K": {"a": {"300 K": [612, 414, 215, 28], "600 K": [663, 464, 266, 77], "900 K": [705, 506, 309, 129]}, "b": {"300 K": [629, 431, 236, 71], "600 K": [697, 499, 301, 105], "900 K": [724, 526, 327, 124]}, "c": {"300 K": [577, 378, 181, 26], "600 K": [640, 442, 245, 72], "900 K": [691, 493, 297, 128]}}, "conductivity_over_relaxation_time_1e18_per_ohm_m_s": {"300 K": [0.061, 0.61, 6.1, 57], "600 K": [0.058, 0.58, 5.7, 54], "900 K": [0.054, 0.54, 5.4, 50]}, "conductivity_over_relaxation_time_by_axis_1e18_per_ohm_m_s": {"a": {"300 K": [0.0082, 0.082, 0.8, 4.8], "600 K": [0.0063, 0.063, 0.61, 4.3], "900 K": [0.0052, 0.052, 0.5, 4.0]}, "b": {"300 K": [0.17, 1.7, 17, 160], "600 K": [0.16, 1.6, 16, 160], "900 K": [0.15, 1.5, 15, 140]}, "c": {"300 K": [0.0067, 0.067, 0.6, 2.4], "600 K": [0.0041, 0.041, 0.38, 2.3], "900 K": [0.0031, 0.031, 0.3, 2.2]}}, "undoped_seebeck_coefficient_microvolt_per_K": {"900 K": -406}, "undoped_seebeck_coefficient_with_scattering_by_density_of_states_microvolt_per_K": {"900 K": -771}, "undoped_seebeck_coefficient_by_axis_microvolt_per_K": {"a": {"900 K": -346}, "b": {"900 K": -416}, "c": {"900 K": 550}}, "undoped_conductivity_over_relaxation_time_1e18_per_ohm_m_s": {"900 K": 0.00064}, "undoped_conductivity_over_relaxation_time_by_axis_1e18_per_ohm_m_s": {"a": {"900 K": 5.7e-05}, "b": {"900 K": 0.0018}, "c": {"900 K": 1.5e-05}}, "undoped_carriers_of_each_sign_per_cm3": {"900 K": 3700000000000000.0}, "fermi_level_below_the_valence_band_top_eV": {"300 K": [-0.13, -0.07, 0.0, 0.12], "600 K": [-0.3, -0.18, -0.06, 0.12], "900 K": [-0.49, -0.32, -0.13, 0.1]}, "conductivity_mass_in_electron_masses": {"300 K": [0.46, 0.46, 0.46, 0.5], "600 K": [0.49, 0.49, 0.49, 0.52], "900 K": [0.52, 0.52, 0.52, 0.56]}, "seebeck_mass_in_electron_masses": {"300 K": [2.8, 2.8, 2.7, 2.4], "600 K": [2.4, 2.4, 2.3, 1.9], "900 K": [2.0, 2.0, 1.9, 1.6]}, "highest_power_factor_over_relaxation_time_1e10_W_per_m_K2_s": {"300 K": 38, "600 K": 74, "900 K": 90}, "doping_at_that_power_factor_per_cm3": {"300 K": 3e+20, "600 K": 4e+20, "900 K": 5e+20}, "seebeck_coefficient_at_that_power_factor_microvolt_per_K": {"300 K": 157, "600 K": 172, "900 K": 183}, "gap_of_these_bands_eV": 1.77}, "ground_state": {"method": "r²SCAN", "program": "dft", "energy_above_hull_meV_per_atom": 107, "magnetic_order": "none"}, "notes_on_the_results": {"notes": ["The bands have a gap of 1.77 eV, against a gap of 1.77 eV without spin–orbit coupling.", "Within 0.3 eV of their top, the valence bands have maxima at the zone-boundary point k = (0, 0.5, 0.5) (2 valleys). Here k is in the reciprocal axes of the conventional cell. Valleys with a barrier of under 15 meV between them count as one.", "The undoped values hang on the gap, and the coefficient above all on the assumption that electrons and holes have the same relaxation time. At 900 K they hold only for a perfect crystal, since a real one's defects can outnumber so few carriers. At 900 K the coefficient can be tens of μV/K off, since the sums count no state over 18 kT from the Fermi level. At 300 and 600 K the gap is too wide for the sums to give them.", "The values without an axis are for grains of all orientations side by side. It can conduct under 5% as well along a and along c as it does at best, so the coefficient there is of little use."]}, "run_times": {"this_property": ["r²SCAN+SOC single point with band energies, 4 runs (6 atoms, 64 k-points): from 19 s (bands at 102 k-points) to 32 s (bands at 204 k-points) on 16 vCPUs (Intel Xeon), summing to 1.7 min.", "BoltzTraP2, band interpolation and Boltzmann transport (6 atoms, 5 bands, 600 irreducible k-points): 24 s on 4 vCPUs (AMD EPYC).", "BoltzTraP2, band interpolation and search for valleys (6 atoms, 5 bands, 600 irreducible k-points): 22 s on 4 vCPUs (AMD EPYC).", "Together these used 31 vCPU-minutes."]}}